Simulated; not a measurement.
{"formula": "EuYSi4N7", "space_group": "P6_3mc", "property": "Mössbauer parameters", "of": {"nucleus": "151Eu"}, "method": {"name": "r²SCAN", "program": "dft", "known_error": "In our tests its isomer shifts missed 26 measured ones by 1.3 mm/s on average, of a range of 14."}, "notes": ["The parameters are for atoms at rest. Velocities are for the γ ray of 21.54 keV. The coupling is eQVzz, for the ground level's tabulated quadrupole moment Q of +903 mb (Stone, IAEA, INDC(NDS)-0833, 2021).", "The isomer shift is against EuF₃, from the density at the nucleus by a straight line that is fitted to the measured shifts of 26 sites. It spreads the shifts of Eu(II) about half as widely again as they are measured. For Eu(III) it has held only in oxides and a fluoride. Beside Cl and Br, r²SCAN left that ion partly divalent, and its shift 4 mm/s too low. We haven't compared this nucleus's calculated couplings with measured ones.", "Spin–orbit coupling is left out, which can move the gradients at and beside Eu. In our tests it moved some heavy elements' by next to nothing, and Bi's in Bi₂Se₃ by over half.", "The gradients are those of the magnetic state, whose order, uneven filling of the orbitals or slight distortion can give a site a gradient or an asymmetry that the structure's symmetry forbids.", "The line was fitted to shifts from −13.6 to +0.8 mm/s, so one outside that range may be further off.", "The remaining notes are on the crystal's structure and ground state.", "r²SCAN can make the volume of a compound of divalent Eu 5% too small.", "r²SCAN puts europium's filled 4f states too high, so the real gap may be much wider than r²SCAN's.", "r²SCAN can choose the wrong magnetic order, or give one to a crystal that really has none."], "caution": "The crystal's structure or ground state is in some doubt; see the notes after the results.", "values": {"sites": {"Eu": {"isomer_shift_mm_per_s": -14.4, "quadrupole_coupling_mm_per_s": 0.59, "Vzz_1e21_V_per_m2": 0.47, "asymmetry": 0, "Vzz_axis": "along c"}}}, "structure": {"cell": {"a": 6.009, "c": 9.809}, "sites": [["Eu", "2b", "1/3", "2/3", 0], ["Y", "2b", "1/3", "2/3", 0.3672], ["Si", "2a", 0, 0, 0.4431], ["Si", "6c", 0.1736, 0.8264, 0.6764], ["N", "2a", 0, 0, 0.2526], ["N", "6c", 0.1527, 0.8473, 0.5037], ["N", "6c", 0.4886, 0.5114, 0.7276]], "relaxed_in": "r²SCAN", "starting_structure": "a calculated one from the Materials Project"}, "ground_state": {"method": "r²SCAN", "program": "dft", "energy_above_hull_meV_per_atom": 6, "magnetic_order": "ferromagnetic", "kind_of_order_is_decided_in_this_method": false}, "notes_on_the_results": {"notes": ["No hyperfine field is given, since in our tests at Eu and Gd its contact part was 3 to 8 times the whole measured field.", "The remaining notes are on the crystal's structure and ground state.", "The magnetic order is undecided, since the lowest states are too close to rank with confidence.", "The gap depends on the order: in r²SCAN and on the same k-points, another state, with opposed spins and no net moment, has a gap that is 0.07 eV wider."]}, "run_times": {"this_property": ["r²SCAN single point with electric field gradients (26 atoms, 144 k-points, spin-polarised): 32 s on 16 vCPUs (AMD EPYC)."]}}